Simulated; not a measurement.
{"formula": "CaAl2SiO6", "space_group": "Cc", "property": "Seebeck coefficient against doping and temperature", "of": {"carriers": "holes"}, "method": {"name": "Boltzmann equation at a constant relaxation time, on r²SCAN's bands with spin–orbit coupling", "program": "The DFT code and BoltzTraP2 26.3.1", "known_error": "In our only tests with gaps over 1 eV in r²SCAN, on three oxides and TiCoSb, whose gaps reach 2.2 eV, it fell short of all 14 measured coefficients, typically by a third."}, "notes": ["BoltzTraP2 interpolated the bands from 148 k-points that symmetry leaves distinct, and misses further points near the edges by about 1 meV.", "Each mass is that of one parabolic band with as many holes and the same conductivity or Seebeck coefficient.", "The values without an axis are for grains of all orientations side by side. In so low a symmetry the axes are the conductivity's principal ones, which are found anew at each doping and temperature.", "While one sign of carrier conducts, the coefficient depends on how the relaxation time changes with energy, and not on its length. The second set of values has scattering in proportion to the density of states, which in doped crystals missed measurements by more, nearly always falling short, and sometimes had the wrong sign.", "Doping only moves the Fermi level in the static crystal's bands, which is crude at 10²¹ per cm³. Phonon drag and polarons are left out, and whether the crystal can be so doped or so heated isn't calculated.", "The remaining notes are on the crystal's structure and ground state.", "The gap in r²SCAN is typically 20 to 30% too narrow, by our tests."], "caution": "Some of these results are doubtful; see the notes after them.", "structure": {"cell": {"a": 9.631, "b": 8.631, "c": 5.268, "beta": 105.91}, "sites": [["Ca", "4a", 0, 0.1866, 0], ["Al", "4a", 0.0081, 0.4107, 0.5208], ["Al", "4a", 0.2972, 0.402, 0.9695], ["Si", "4a", 0.2223, 0.0963, 0.5418], ["O", "4a", 0.1065, 0.4266, 0.8833], ["O", "4a", 0.1402, 0.2576, 0.4626], ["O", "4a", 0.1626, 0.0111, 0.7714], ["O", "4a", 0.3737, 0.4742, 0.7329], ["O", "4a", 0.3719, 0.2226, 0.0802], ["O", "4a", 0.3973, 0.0898, 0.634]], "relaxed_in": "r²SCAN", "starting_structure": "a calculated one from the Materials Project"}, "values": {"net_doping_per_cm3": [1e+18, 1e+19, 1e+20, 1e+21], "seebeck_coefficient_microvolt_per_K": {"300 K": [791, 593, 395, 202], "600 K": [850, 652, 454, 256], "900 K": [877, 679, 480, 281]}, "seebeck_coefficient_with_scattering_by_density_of_states_microvolt_per_K": {"300 K": [744, 546, 349, 168], "600 K": [842, 644, 446, 252], "900 K": [886, 687, 489, 292]}, "seebeck_coefficient_by_axis_microvolt_per_K": {"best conducting": {"300 K": [788, 590, 392, 198], "600 K": [841, 643, 444, 245], "900 K": [873, 674, 476, 277]}, "second": {"300 K": [796, 598, 401, 215], "600 K": [869, 670, 472, 274], "900 K": [885, 686, 488, 288]}, "third": {"300 K": [794, 596, 397, 202], "600 K": [853, 654, 456, 258], "900 K": [878, 680, 481, 282]}}, "conductivity_over_relaxation_time_1e18_per_ohm_m_s": {"300 K": [0.0023, 0.023, 0.23, 2.1], "600 K": [0.0016, 0.016, 0.16, 1.5], "900 K": [0.0013, 0.013, 0.13, 1.3]}, "conductivity_over_relaxation_time_by_axis_1e18_per_ohm_m_s": {"best conducting": {"300 K": [0.004, 0.039, 0.39, 3.6], "600 K": [0.0026, 0.026, 0.26, 2.5], "900 K": [0.0021, 0.021, 0.21, 2.0]}, "second": {"300 K": [0.0016, 0.016, 0.16, 1.5], "600 K": [0.0013, 0.013, 0.13, 1.3], "900 K": [0.0011, 0.011, 0.11, 1.1]}, "third": {"300 K": [0.0013, 0.013, 0.13, 1.2], "600 K": [0.00091, 0.0091, 0.091, 0.87], "900 K": [0.00074, 0.0074, 0.074, 0.72]}}, "fermi_level_below_the_valence_band_top_eV": {"300 K": [-0.18, -0.12, -0.06, 0.0], "600 K": [-0.42, -0.3, -0.18, -0.05], "900 K": [-0.66, -0.49, -0.31, -0.12]}, "conductivity_mass_in_electron_masses": {"300 K": [12, 12, 12, 14], "600 K": [17, 17, 17, 18], "900 K": [22, 22, 22, 22]}, "seebeck_mass_in_electron_masses": {"300 K": [10, 10, 10, 9.8], "600 K": [7.9, 7.9, 7.9, 7.7], "900 K": [6.5, 6.5, 6.5, 6.3]}, "highest_power_factor_over_relaxation_time_1e10_W_per_m_K2_s": {"300 K": 8.5, "600 K": 10, "900 K": 10}, "doping_at_that_power_factor_per_cm3": {"300 K": 1e+21, "600 K": 1e+21, "900 K": 1e+21}, "seebeck_coefficient_at_that_power_factor_microvolt_per_K": {"300 K": 202, "600 K": 256, "900 K": 281}, "gap_of_these_bands_eV": 5.61}, "ground_state": {"method": "r²SCAN", "program": "dft", "energy_above_hull_meV_per_atom": 56, "magnetic_order": "none"}, "notes_on_the_results": {"notes": ["The holes are so heavy that they may hop rather than move in bands, which the calculation assumes.", "The bands have a gap of 5.61 eV, against a gap of 5.61 eV without spin–orbit coupling.", "Within 0.3 eV of their top, the valence bands have maxima at the zone-boundary point k = (1, 0, 0) (one valley), at a point near k = (0, 0.6, 0) (2 valleys, 0.07 eV lower) and at a point near k = (0, 0.43, 0.5) (2 valleys, 0.13 eV lower). Here k is in the reciprocal axes of the conventional cell. Valleys with a barrier of under 15 meV between them count as one.", "The highest power factor is sought among the dopings of 10¹⁷ to 10²¹ per cm³ that give the coefficient the carriers' own sign, and leave the Fermi level within 0.5 eV of the gap. At 300, 600 and 900 K it is still rising at one of those limits.", "The remaining notes are on the crystal's structure and ground state.", "Another structure of this formula, one from the Materials Project in space group C2, lies 36 meV per atom below the crystal."]}, "run_times": {"this_property": ["r²SCAN+SOC single point with band energies, 3 runs (20 atoms, 45 k-points): from 24 s (bands at 46 k-points) to 51 s (bands at 86 k-points) on 16 vCPUs (AMD EPYC), summing to 1.9 min.", "BoltzTraP2, band interpolation and Boltzmann transport (20 atoms, 22 bands, 148 irreducible k-points): 7 s on 4 vCPUs (Intel Xeon).", "BoltzTraP2, band interpolation and search for valleys (20 atoms, 22 bands, 148 irreducible k-points): 3 s on 4 vCPUs (Intel Xeon).", "Together these used 31 vCPU-minutes."]}}